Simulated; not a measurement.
{"formula": "Ba5AsI5", "space_group": "C2/m", "property": "electric field gradients and quadrupole couplings", "method": {"name": "r²SCAN+rVV10", "program": "dft", "known_error": "In our tests on 74 crystals, 83 quadrupole couplings of various elements lay typically 10% from the measured ones, and within 25% four times in five, though small ones can be far off."}, "notes": ["The gradients are for atoms at rest. Vzz is the tensor's principal value of largest size. A coupling is the size of eQVzz/h, for the isotope's tabulated quadrupole moment Q (Stone, IAEA, INDC(NDS)-0833, 2021). A site's number counts its element's sites in the structure's order.", "Spin–orbit coupling is left out, which can move the gradients at and beside I. In our tests it moved some heavy elements' by next to nothing, and Bi's in Bi₂Se₃ by over half."], "caution": "Some of these results are doubtful; see the notes after them.", "structure": {"cell": {"a": 15.266, "b": 6.86, "c": 9.778, "beta": 109.06}, "sites": [["Ba", "2a", 0, 0, 0], ["Ba", "4i", 0.3411, 0, 0.1486], ["Ba", "4i", 0.3468, 0, 0.6906], ["As", "2b", 0, 0.5, 0], ["I", "2d", 0, 0.5, 0.5], ["I", "4i", 0.1577, 0, 0.8121], ["I", "4i", 0.172, 0, 0.3415]], "relaxed_in": "r²SCAN+rVV10", "starting_structure": "a calculated one from the Alexandria database"}, "values": {"sites": {"Ba1": {"Vzz_1e21_V_per_m2": -11.8, "asymmetry": 0.13, "isotope": "137Ba", "quadrupole_coupling_size_MHz": 67.6, "highest_NQR_line_MHz": 33.9}, "Ba2": {"Vzz_1e21_V_per_m2": -6.21, "asymmetry": 0.28, "isotope": "137Ba", "quadrupole_coupling_size_MHz": 35.5, "highest_NQR_line_MHz": 18.0}, "Ba3": {"Vzz_1e21_V_per_m2": -6.6, "asymmetry": 0.04, "isotope": "137Ba", "quadrupole_coupling_size_MHz": 37.7, "highest_NQR_line_MHz": 18.8}, "As": {"Vzz_1e21_V_per_m2": 5.18, "asymmetry": 0.38, "isotope": "75As", "quadrupole_coupling_size_MHz": 38.9, "highest_NQR_line_MHz": 19.9}, "I1": {"Vzz_1e21_V_per_m2": -10.7, "asymmetry": 0.22, "Vzz_axis": "along b", "isotope": "127I", "quadrupole_coupling_size_MHz": 177, "highest_NQR_line_MHz": 52.7}, "I2": {"Vzz_1e21_V_per_m2": -2.49, "asymmetry": 0.23, "Vzz_axis": "towards a neighbouring Ba", "isotope": "127I", "quadrupole_coupling_size_MHz": 41.4, "highest_NQR_line_MHz": 12.3}, "I3": {"Vzz_1e21_V_per_m2": -3.22, "asymmetry": 0.16, "Vzz_axis": "at 88° to its shortest bond (to Ba)", "isotope": "127I", "quadrupole_coupling_size_MHz": 53.5, "highest_NQR_line_MHz": 16.0}}}, "ground_state": {"method": "r²SCAN+rVV10", "program": "dft", "energy_above_hull_meV_per_atom": 29, "magnetic_order": "none"}, "notes_on_the_results": {"notes": ["By Löwdin's projections, I1's p orbital along the axis of Vzz holds 1.86 electrons, and the two across it 1.74 each on average; I2's p orbital along the axis of Vzz holds 1.78 electrons, and the two across it 1.74 each on average; I3's p orbital along the axis of Vzz holds 1.80 electrons, and the two across it 1.75 each on average. These counts move charge from anions to cations, so they compare only between sites with like neighbours, and to about 0.03 electron. In our tests an imbalance of under 0.2 electron followed the gradient poorly.", "At Ba1, Ba2, Ba3 and As, a coarser mesh of k-points may change the gradient by up to a quarter, or by 0.04 × 10²¹ V/m² where it is small."]}, "run_times": {"this_property": ["r²SCAN+rVV10 single point with electric field gradients, 2 runs (11 atoms): 18 s (200 k-points) and 34 s (480 k-points) on 16 vCPUs (AMD EPYC).", "r²SCAN+rVV10 single point (11 atoms, 200 k-points): 27 s on 16 vCPUs (AMD EPYC).", "Together these used 21 vCPU-minutes."]}}